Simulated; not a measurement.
{"material": "Hf0.5Zr0.5O2 with Ti on 6.25% of the cation sites, stress-free", "series": ["Hf0.5Zr0.5O2 with 2 X on cation sites, in a cell of 32 formula units, stress-free: the element X changes", "Hf0.5Zr0.5O2 with n Ti on cation sites, in a cell of 32 formula units, stress-free: the number n changes", "Fluorite oxides with 2 Ti on cation sites, in a cell of 32 formula units, stress-free: the host changes"], "method": "Plane-wave PAW DFT in our DFT code, with static nuclei, in a neutral periodic cell of 32 formula units, Hf15Zr15Ti2O64. Structures were searched with the learned potential PET-MAD, which also proposed the steps, and relaxed on r²SCAN+rVV10's forces at the k-point (¼, ¼, ¼). Values in r²SCAN, PBEsol and LDA are each relaxed again in that functional, on its own lattice, and HSE06's are single points on the r²SCAN+rVV10 structures. Energies, gaps and charges are taken on four k-points that include Γ, after a search for lower electronic states, which also tries spin in the main method, and in the others if the gap is narrow. A gap is between the last filled and the first empty level there, a defect's included. The smooth cutoff is centred at 570 eV, or 510 eV in HSE06. The cell's edges are free and its angles held. The polar phase's long axis is a, its polar and spacer layers alternate along b, and its polar axis is c. Space groups are those of the pure oxides. The starting state was tested for a plateau by relaxing its atoms further, towards 0.001 eV/Å, and then its cell if they moved, and any fall of over 0.5 meV per formula unit was kept. The reversed states and any minimum on a route weren't tested so. The cations are in one fixed quasi-random arrangement. Coordinations are Hoppe's effective ones, with their weighted bond lengths. The dopants' and vacancies' sites aren't searched again in the reversed state, so it can differ in energy. Uniform reversal is a climbing elastic band on which the rows of anions along c are held in step, as is the ions' net shift along a and b. The atoms are otherwise free. A barrier is its top over the starting state. That top wasn't tested for a second unstable direction, so a lower way may lie beside it. The polarisation is half the charge that a reversal moves along c, by Berry phases. Those phases, and the images' and the reversed state's energies, are at (¼, ¼, ¼). The steepest slope is the field along c at which the band's own path would run downhill throughout. Nothing is relaxed in a field, so it only estimates the intrinsic coercive field. Real films switch by nuclei and moving walls, at lower fields. The free path holds no atoms, and its barrier depends on the cell's size. It was searched with PET-MAD, on which its way between the saddles rests. The other methods have only the saddle that is highest in the main one.", "known_errors": ["The checks against measurements give mean differences, for r²SCAN+rVV10 unless another method is named. Our marks were set beforehand. A value's is in brackets, and changes between compositions or stresses have to be within 50% of their size, with 80% going the right way.", "The polarisation by the tetragonal route, against spontaneous ones inferred from Y-doped HfO2 films: 12% off on 3 values (mark 20%). This met our marks.", "That polarisation, against √3 times the remanent one of (111) HfO2 films with Ce, Y or Zr: 2.1 times as large on 5 values (mark 20%); the changes are 46% off; 2 of 2 go the right way. This missed our marks. A remanent value counts only the part of a film that is polar and switches.", "The steepest slope of a uniform reversal's energy against its polarisation, on the route where it's least, against the coercive fields along c of (111) HfO2 films with Ce, Y or Zr: 7.7 times as large on 5 values (mark 50%). This missed our marks. Films switch by nuclei and moving walls.", "Barriers have no measured values. Other dopants weren't checked, nor the effects of vacancies or strain.", "VASP's r²SCAN+rVV10 differs by 4% on 22 barriers (of 74 meV per formula unit on average).", "In undoped crystals, on 24 barriers (of 106 meV per formula unit on average), the differences from the RPA are 5% for r²SCAN+rVV10, 7% for r²SCAN, 5% for PBEsol, 9% for LDA and 12% for HSE06.", "The free path is searched twice, the second time harder, and the lower sound one is kept. ", "Our DFT code warns that the Berry phases' mesh is coarse, but 2×2×4 k-points changed 15 polarisations by 0.3% at most.", "Another quasi-random arrangement of the dopants changed 48 uniform barriers by 11% on average, and 37 meV per formula unit at most."], "starting_state": {"r²SCAN+rVV10": {"a_b_c_A": [5.243, 5.019, 5.049], "volume_per_cation_site_A3": 33.21, "by_element": {"Ti": {"coordination": 5.9, "bond_A": 2.015, "bader_charge_e": 2.36}, "Hf": {"coordination": 6.8, "bond_A": 2.13, "bader_charge_e": 2.73}, "Zr": {"coordination": 6.7, "bond_A": 2.143, "bader_charge_e": 2.69}, "O": {"coordination": 3.4, "bond_A": 2.126, "bader_charge_e": -1.34}}, "mean_anion_shifts_from_fluorite_A": {"tetragonal_along_a": 0.36, "polar_along_c": 0.283, "antipolar_along_c": 0.282}}, "gap_eV": {"r²SCAN+rVV10": 3.4, "HSE06": 4.68}}, "uniform_reversal": {"by the tetragonal structure": {"motion": "The threefold oxygens go back through their fluorite sites, and the same layers end polar.", "barrier_meV_per_formula_unit": {"r²SCAN+rVV10": 56.7, "r²SCAN": 56.6, "PBEsol": 54.8, "LDA": 54.3, "HSE06": 50.6}, "polarisation_uC_per_cm2": {"r²SCAN+rVV10": 53.7, "r²SCAN": 50.7, "PBEsol": 54.4, "LDA": 57.2}, "steepest_slope_as_a_field_there_and_back_MV_per_cm": {"r²SCAN+rVV10": [11.5, 14.1], "r²SCAN": [11.5, 13.4], "PBEsol": [11.5, 14.5], "LDA": [14.2]}, "reversed_state's_energy_meV_per_formula_unit": {"r²SCAN+rVV10": 2.4, "r²SCAN": 2.6, "PBEsol": 2.1, "LDA": 2.2}, "r²SCAN+rVV10": {"tetragonal_minimum": "yes", "anions'_mean_travel_against_the_cations_A": 0.567, "effective_charge_of_an_anion_over_that_travel_e": -1.96, "images": {"charge_switched_uC_per_cm2": [0.0, 7.9, 15.3, 23.1, 33.0, 40.5, 51.6, 65.0, 76.6, 84.5, 92.1, 99.5, 107.3], "energy_meV_per_formula_unit": [0.0, 6.9, 23.0, 40.0, 47.9, 41.5, 48.9, 56.8, 50.6, 32.1, 11.6, 2.4], "largest_force_left_eV_per_A": 0.03}}, "top": {"r²SCAN+rVV10": {"a_b_c_A": [5.229, 5.058, 5.059], "volume_per_cation_site_A3": 33.45, "by_element": {"Ti": {"coordination": 4.4, "bond_A": 1.914, "bader_charge_e": 2.34}, "Hf": {"bond_A": 2.118, "bader_charge_e": 2.73}, "Zr": {"coordination": 6.3, "bond_A": 2.133, "bader_charge_e": 2.7}, "O": {"coordination": 3.1, "bond_A": 2.11, "bader_charge_e": -1.35}}, "mean_anion_shifts_from_fluorite_A": {"tetragonal_along_a": 0.32, "polar_along_c": -0.116, "antipolar_along_c": -0.083}}, "gap_eV": {"r²SCAN+rVV10": 3.6, "HSE06": 4.88}}}, "with the layers changing roles": {"motion": "The spacer layers turn polar as the polar ones turn into spacers. Halfway is the Pbcn structure, or the tetragonal one where the antipolar shift vanishes.", "barrier_meV_per_formula_unit": {"r²SCAN+rVV10": 74.8, "r²SCAN": 47.3, "PBEsol": 75.8, "LDA": 122.7, "HSE06": 32.3}, "HSE06_along_the_band": {"about": "The r²SCAN+rVV10 top is image 8, where the start is 0. HSE06 was run on each inner image whose r²SCAN+rVV10 energy over the start is positive and exceeds 80% of HSE06's at that top, and its highest counts as its top. Its own path wasn't relaxed.", "energy_by_image_meV_per_formula_unit": {"2": 19.9, "3": 31.5, "4": 26.1, "5": 9.0, "6": -2.9, "7": 9.6, "8": 27.0, "9": 32.3, "10": 20.7}}, "another_way": "In r²SCAN+rVV10 this band keeps an antipolar shift halfway, as the Pbcn structure does. A second band to the same state, begun by the tetragonal structure, has a barrier of 56.8 meV per formula unit. So this route's other values aren't for the lowest way to that state.", "polarisation_uC_per_cm2": {"r²SCAN+rVV10": 53.5, "r²SCAN": 50.4, "PBEsol": 54.2, "LDA": 57.2}, "steepest_slope_as_a_field_there_and_back_MV_per_cm": {"r²SCAN+rVV10": [13.3, 13.5], "r²SCAN": [9.9, 10.1], "PBEsol": [13.3, 13.6], "LDA": [17.9, 18.5]}, "reversed_state's_energy_meV_per_formula_unit": {"r²SCAN+rVV10": 0.0, "r²SCAN": 0.0, "PBEsol": -0.1, "LDA": -0.1}, "antipolar_shift_near_halfway_A": {"r²SCAN+rVV10": 0.38, "r²SCAN": 0.39, "PBEsol": 0.38, "LDA": 0.37}, "r²SCAN+rVV10": {"anions'_mean_travel_against_the_cations_A": 0.565, "effective_charge_of_an_anion_over_that_travel_e": -1.96, "images": {"charge_switched_uC_per_cm2": [0.0, 10.3, 21.6, 32.3, 41.8, 48.5, 53.4, 58.2, 65.5, 74.5, 85.0, 96.5, 107.0], "energy_meV_per_formula_unit": [0.0, 11.9, 40.9, 66.2, 74.8, 69.8, 65.7, 69.9, 75.0, 67.0, 42.1, 12.1, 0.0], "largest_force_left_eV_per_A": 0.05}}, "top": {"r²SCAN+rVV10": {"a_b_c_A": [5.532, 4.992, 5.124], "volume_per_cation_site_A3": 35.38, "by_element": {"Ti": {"coordination": 5.5, "bond_A": 1.963, "bader_charge_e": 2.38}, "Hf": {"coordination": 5.8, "bond_A": 2.08, "bader_charge_e": 2.73}, "Zr": {"coordination": 5.8, "bond_A": 2.098, "bader_charge_e": 2.7}, "O": {"coordination": 2.9, "bond_A": 2.079, "bader_charge_e": -1.35}}, "mean_anion_shifts_from_fluorite_A": {"tetragonal_along_a": 0.498, "polar_along_c": -0.071, "antipolar_along_c": 0.317}}, "gap_eV": {"r²SCAN+rVV10": 3.84, "HSE06": 5.13}}}, "across the cation planes": {"motion": "The threefold oxygens go on through a plane of cations, by the Pbcm structure. That moves charge the opposite way to the other two routes.", "barrier_meV_per_formula_unit": {"r²SCAN+rVV10": 135.2, "r²SCAN": 148.5, "PBEsol": 137.8, "LDA": 133.8, "HSE06": 165.8}, "polarisation_uC_per_cm2": {"r²SCAN+rVV10": 68.4, "r²SCAN": 70.5, "PBEsol": 67.9, "LDA": 67.0}, "steepest_slope_as_a_field_there_and_back_MV_per_cm": {"r²SCAN+rVV10": [14.6, 14.6], "r²SCAN": [15.3, 15.4], "PBEsol": [15.1, 15.2], "LDA": [15.9, 15.9]}, "reversed_state's_energy_meV_per_formula_unit": {"r²SCAN+rVV10": 0.4, "r²SCAN": 0.5, "PBEsol": 0.2, "LDA": 0.1}, "r²SCAN+rVV10": {"anions'_mean_travel_against_the_cations_A": 0.698, "effective_charge_of_an_anion_over_that_travel_e": -2.03, "images": {"charge_switched_uC_per_cm2": [0.0, 8.9, 20.1, 34.2, 50.6, 68.4, 86.3, 102.5, 116.3, 127.7, 136.8], "energy_meV_per_formula_unit": [0.0, 9.0, 37.7, 79.6, 118.7, 135.1, 118.5, 79.9, 38.4, 9.4, 0.4], "largest_force_left_eV_per_A": 0.04}}, "top": {"r²SCAN+rVV10": {"a_b_c_A": [5.259, 4.965, 4.965], "volume_per_cation_site_A3": 32.41, "by_element": {"Ti": {"coordination": 5.5, "bond_A": 1.978, "bader_charge_e": 2.34}, "Hf": {"bond_A": 2.113, "bader_charge_e": 2.72}, "Zr": {"bond_A": 2.128, "bader_charge_e": 2.68}, "O": {"coordination": 3.0, "bond_A": 2.096, "bader_charge_e": -1.34}}, "mean_anion_shifts_from_fluorite_A": {"tetragonal_along_a": 0.366, "polar_along_c": 0.621, "antipolar_along_c": 0.621}}, "gap_eV": {"r²SCAN+rVV10": 3.54, "HSE06": 4.74}}}}, "easiest_uniform_route": {"r²SCAN+rVV10": "by the tetragonal structure or with the layers changing roles (within 2 meV)", "r²SCAN": "with the layers changing roles", "note": "r²SCAN+rVV10 counts the second band with the layers changing roles. The other methods have only the first bands."}, "lowest_free_path_found": {"search": "PET-MAD relaxed 14 paths, towards 3 reversed states. The one that was kept, by its r²SCAN+rVV10 top, began as the route by the tetragonal structure, taken as a moving front. It has 2 high summits in PET-MAD, of which r²SCAN+rVV10 refined 1. No path began from the second, lower band with the layers changing roles, which might have led to a lower one.", "barrier_meV_per_formula_unit": {"r²SCAN+rVV10": 51.5, "r²SCAN": 48.6, "PBEsol": 50.1, "LDA": 50.6}, "r²SCAN+rVV10": {"barrier_eV_per_cell": 1.65, "barrier_over_the_lowest_uniform_one": 0.91, "rows_of_oxygen_at_the_top": {"under a fifth of the way": 0, "on their way": 7, "over four fifths of the way": 1}}, "top": {"r²SCAN+rVV10": {"a_b_c_A": [5.224, 5.058, 5.059], "volume_per_cation_site_A3": 33.42, "by_element": {"Ti": {"coordination": 4.6, "bond_A": 1.922, "bader_charge_e": 2.34}, "Hf": {"coordination": 6.3, "bond_A": 2.119, "bader_charge_e": 2.73}, "Zr": {"coordination": 6.4, "bond_A": 2.137, "bader_charge_e": 2.69}, "O": {"coordination": 3.1, "bond_A": 2.111, "bader_charge_e": -1.35}}, "mean_anion_shifts_from_fluorite_A": {"tetragonal_along_a": 0.317, "polar_along_c": -0.101, "antipolar_along_c": -0.067}}, "gap_eV": {"r²SCAN+rVV10": 3.66, "HSE06": 4.95}}}, "changes": {"from": "Hf0.5Zr0.5O2, stress-free", "the barrier to uniform reversal by the tetragonal structure, in meV per formula unit": {"r²SCAN+rVV10": -5.5, "r²SCAN": -4.5, "PBEsol": -4.4, "LDA": -2.6, "HSE06": -8.8, "methods_agree_on_the_sign": "yes"}, "the barrier to uniform reversal with the layers changing roles, in meV per formula unit": {"r²SCAN+rVV10": -23.5, "r²SCAN": -22.8, "PBEsol": -21.5, "LDA": -22.0, "HSE06": -22.0, "methods_agree_on_the_sign": "yes"}, "the barrier to uniform reversal across the cation planes, in meV per formula unit": {"r²SCAN+rVV10": -13.0, "r²SCAN": -13.3, "PBEsol": -14.6, "LDA": -14.5, "HSE06": -15.7, "methods_agree_on_the_sign": "yes"}, "the barrier on the lowest free path found, in meV per formula unit": {"methods_agree_on_the_sign": "yes", "note": "The two paths lead to different reversed states, by different routes, which the methods can rank differently."}, "the polarisation that reverses by the tetragonal structure, in μC/cm²": {"r²SCAN+rVV10": -0.1, "r²SCAN": -1.3, "PBEsol": -0.1, "LDA": 0.5, "methods_agree_on_the_sign": "no"}, "the polarisation that reverses across the cation planes, in μC/cm²": {"r²SCAN+rVV10": 1.1, "r²SCAN": 2.0, "PBEsol": 0.9, "LDA": 0.3, "methods_agree_on_the_sign": "too close to tell"}}, "r²SCAN+rVV10_structure_at_the_top_by_the_tetragonal_structure": {"cell_A": [[10.458, 0.0, 0.0], [0.0, 10.116, 0.0], [0.0, 0.0, 10.117]], "fractional_positions": {"Ti": "0.0026 0.9997 0.0284; 0.2588 0.5030 0.2794", "Hf": "0.9985 0.0060 0.5225; 0.0065 0.2438 0.7773; 0.9917 0.5047 0.5258; 0.0011 0.7504 0.2750; 0.2437 0.2550 0.5249; 0.2383 0.7467 0.5229; 0.5107 0.2483 0.2821; 0.5032 0.2511 0.7762; 0.4950 0.5065 0.0258; 0.4937 0.5023 0.5270; 0.5076 0.7452 0.2776; 0.7580 0.0078 0.7783; 0.7360 0.2457 0.0217; 0.7446 0.2429 0.5268; 0.7411 0.7492 0.0269", "Zr": "0.9991 0.2443 0.2646; 0.9933 0.4987 0.0261; 0.0076 0.7531 0.7812; 0.2576 0.0086 0.2771; 0.2547 0.0012 0.7751; 0.2483 0.2528 0.0308; 0.2511 0.5012 0.7774; 0.2468 0.7431 0.0296; 0.4904 0.0053 0.0272; 0.4906 0.0027 0.5285; 0.5048 0.7477 0.7719; 0.7543 0.9960 0.2734; 0.7575 0.4998 0.2757; 0.7591 0.5071 0.7751; 0.7487 0.7516 0.5297", "O": "0.1473 0.1172 0.1464; 0.1029 0.1317 0.3987; 0.1476 0.1234 0.6482; 0.0938 0.1058 0.9004; 0.0891 0.3585 0.1267; 0.1680 0.3843 0.3814; 0.0896 0.3658 0.6310; 0.1582 0.3553 0.8796; 0.1552 0.6184 0.1681; 0.0924 0.6371 0.4142; 0.1464 0.6232 0.6568; 0.1042 0.6172 0.9091; 0.0837 0.8628 0.1206; 0.1553 0.8731 0.3793; 0.0908 0.8672 0.6301; 0.1683 0.8521 0.8736; 0.3978 0.1427 0.1516; 0.3535 0.1339 0.4034; 0.3962 0.1341 0.6521; 0.3479 0.1292 0.9026; 0.3332 0.4045 0.1408; 0.4117 0.3840 0.3873; 0.3424 0.3868 0.6390; 0.4058 0.3799 0.8944; 0.4041 0.6467 0.1369; 0.3445 0.6288 0.3878; 0.3946 0.6364 0.6385; 0.3537 0.6292 0.8936; 0.3337 0.8981 0.1259; 0.4090 0.8846 0.3798; 0.3385 0.8884 0.6283; 0.4147 0.8881 0.8791; 0.6476 0.1169 0.1473; 0.6029 0.1125 0.3984; 0.6473 0.1161 0.6491; 0.5992 0.1213 0.8976; 0.5853 0.3624 0.1312; 0.6657 0.3545 0.3780; 0.5878 0.3592 0.6282; 0.6577 0.3677 0.8811; 0.6495 0.6151 0.1442; 0.5981 0.6085 0.3922; 0.6460 0.6169 0.6440; 0.6028 0.6200 0.8955; 0.5889 0.8641 0.1324; 0.6597 0.8555 0.3795; 0.5914 0.8627 0.6293; 0.6654 0.8662 0.8818; 0.9012 0.1140 0.1349; 0.8516 0.1334 0.3890; 0.8985 0.1359 0.6396; 0.8466 0.1521 0.8838; 0.8405 0.3727 0.1312; 0.9182 0.3907 0.3750; 0.8349 0.3921 0.6223; 0.9140 0.3981 0.8706; 0.9010 0.6196 0.1562; 0.8480 0.6301 0.4020; 0.8983 0.6333 0.6535; 0.8542 0.6415 0.9020; 0.8428 0.8677 0.1464; 0.9065 0.8846 0.3921; 0.8449 0.8872 0.6432; 0.9181 0.9032 0.8941"}}, "run_times": ["tighter r²SCAN+rVV10 relaxations of the phases in our DFT code, 15 runs (96 atoms): 64 to 249 s each on 8 vCPUs (Intel Xeon).", "one route's r²SCAN+rVV10 relaxations and elastic bands in our DFT code, with starts and steps from PET-MAD, 3 runs (96 atoms): 719 to 1,465 s each on 4 vCPUs (AMD EPYC).", "a search for paths with PET-MAD, and its r²SCAN+rVV10 saddles in our DFT code (96 atoms): 990 s on 8 vCPUs (AMD EPYC).", "a search for paths with PET-MAD, and its r²SCAN+rVV10 saddles in our DFT code (96 atoms): 1,585 s on 16 vCPUs (AMD EPYC).", "r²SCAN+rVV10 single points in our DFT code, with a search for lower electronic states and Bader charges (96 atoms): 1,369 s on 8 vCPUs (AMD EPYC).", "the phases, bands and saddle relaxed again in r²SCAN, in our DFT code, with steps from PET-MAD (96 atoms): 2,472 s on 4 vCPUs (AMD EPYC).", "tighter r²SCAN relaxations of the phases in our DFT code (96 atoms): 598 s on 8 vCPUs (Intel Xeon).", "r²SCAN single points in our DFT code, with a search for lower electronic states (96 atoms): 545 s on 8 vCPUs (AMD EPYC).", "the phases, bands and saddle relaxed again in PBEsol, in our DFT code, with steps from PET-MAD (96 atoms): 1,971 s on 4 vCPUs (AMD EPYC).", "tighter PBEsol relaxations of the phases in our DFT code (96 atoms): 645 s on 8 vCPUs (Intel Xeon).", "PBEsol single points in our DFT code, with a search for lower electronic states (96 atoms): 136 s on 8 vCPUs (AMD EPYC).", "the phases, bands and saddle relaxed again in LDA, in our DFT code, with steps from PET-MAD (96 atoms): 3,052 s on 4 vCPUs (AMD EPYC).", "tighter LDA relaxations of the phases in our DFT code (96 atoms): 206 s on 8 vCPUs (Intel Xeon).", "LDA single points in our DFT code, with a search for lower electronic states (96 atoms): 102 s on 8 vCPUs (AMD EPYC).", "HSE06 single points in our DFT code, with a search for lower electronic states, 2 runs (96 atoms): 78 to 84 s each on one H100.", "r²SCAN+rVV10 single points in our DFT code, with a search for lower electronic states and Berry phases (96 atoms): 1,539 s on 8 vCPUs (AMD EPYC).", "r²SCAN single points in our DFT code, with a search for lower electronic states and Berry phases (96 atoms): 1,362 s on 8 vCPUs (AMD EPYC).", "PBEsol single points in our DFT code, with a search for lower electronic states and Berry phases (96 atoms): 459 s on 8 vCPUs (AMD EPYC).", "LDA single points in our DFT code, with a search for lower electronic states and Berry phases (96 atoms): 350 s on 8 vCPUs (AMD EPYC).", "r²SCAN+rVV10 single points in our DFT code, with a search for lower electronic states, 2 runs (96 atoms): 197 to 201 s each on 8 vCPUs (AMD EPYC).", "one route's r²SCAN+rVV10 relaxations and elastic bands in our DFT code, with starts and steps from PET-MAD (96 atoms): 1,504 s on 8 vCPUs (Intel Xeon).", "r²SCAN+rVV10 single points in our DFT code, with a search for lower electronic states (96 atoms): 123 s on 16 vCPUs (Intel Xeon)."]}